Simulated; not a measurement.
{"formula": "SrMgSn2Se4", "space_group": "P2/m", "property": "lattice thermal conductivity", "of": {"temperature_K": 300}, "method": {"name": "harmonic phonons by finite displacements in r²SCAN+rVV10", "program": "Our DFT code for the forces and phonopy 4.13 for the interpolation, with our own scripts for the force constants and sums", "known_error": "In our tests of r²SCAN, 11 of 136 crystals with a measured structure had an imaginary mode, and in 7 crystals whose lowest mode was at 20i to 73i cm⁻¹, VASP's lay within 9 cm⁻¹ of it."}, "notes": ["Wavevectors q are in the reciprocal axes of the conventional cell.", "The values leave out spin–orbit coupling."], "caution": "The crystal's structure or ground state is in some doubt; see the notes after the results.", "structure": {"cell": {"a": 7.307, "b": 4.207, "c": 7.332, "beta": 109.23}, "sites": [["Sr", "1a", 0, 0, 0], ["Mg", "1e", 0.5, 0.5, 0], ["Sn", "1f", 0, 0.5, 0.5], ["Sn", "1g", 0.5, 0, 0.5], ["Se", "2m", 0.2714, 0, 0.7658], ["Se", "2n", 0.2652, 0.5, 0.2439]], "relaxed_in": "r²SCAN+rVV10", "starting_structure": "a calculated one from the Alexandria database"}, "values": {"conductivity_W_per_m_K": null}, "ground_state": {"method": "r²SCAN+rVV10", "program": "our DFT code", "energy_above_hull_meV_per_atom": 119, "magnetic_order": "none"}, "notes_on_the_results": {"notes": ["No conductivity was calculated, since the Boltzmann equation needs every phonon to be real.", "There are imaginary modes at 8 of the 8 wavevectors that were calculated. The lowest calculated mode is 65i cm⁻¹ at q = (0, 1/2, 1/2). It has 69% of its kinetic energy on Se and 31% on Sn. So the crystal would distort at 0 K, unless zero-point motion prevents it. Heat can make such a structure stable, which harmonic phonons can't show.", "The remaining notes are on the crystal's structure and ground state.", "At its size, the gap in r²SCAN+rVV10 is typically 20 to 40% too narrow, by our tests, and can be under half the real one."]}, "run_times": {"this_property": ["Our DFT code, r²SCAN+rVV10 single point, 78 runs: from 12 s (8 atoms, 256 k-points) to 45 s (16 atoms, 128 k-points) on 16 vCPUs, summing to 35 min.", "Our DFT code, r²SCAN DFPT permittivity and Born charges with their ground state (8 atoms, 200 k-points, further k-points of its own for the field's response): 1.7 min on 16 vCPUs (Intel Xeon).", "phonopy, phonon spectrum and thermal properties from given force constants (8 atoms): 3 s on 4 vCPUs (AMD EPYC).", "phonopy, phonon density of states from given force constants (8 atoms): 2 s on 4 vCPUs (AMD EPYC).", "Together these used 9.7 vCPU-hours."]}}